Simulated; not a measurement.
{"formula": "Ge2AsS2", "space_group": "C2/m", "property": "Seebeck coefficient against doping and temperature", "of": {"carriers": "holes"}, "method": {"name": "Boltzmann equation at a constant relaxation time, on r²SCAN's bands with spin–orbit coupling and without rVV10", "program": "The DFT code and BoltzTraP2 26.3.1", "known_error": "In our tests on six undoped semimetals at 300 K, it had the wrong sign in four, and missed the measured coefficients by 9 to 177 μV/K. In later tests with the DFT code on ScAs and WSi₂, whose bands overlap by over 1 eV, it had the right signs, and missed their small coefficients by up to 7 μV/K. Our only test on a doped crystal whose bands overlap by over 0.1 eV in r²SCAN was Cu₃SbSe₄, which is really a semiconductor, and there it missed measured coefficients by up to 340 μV/K. Our checks add no k-points between the lines that a note describes, so a value can occasionally be off by several times what they show, above all where many bands cross near an edge, as in a supercell."}, "notes": ["Each mass is that of one parabolic band with as many holes and the same conductivity or Seebeck coefficient. Those are of the holes alone, and count the undoped crystal's own among them.", "While one sign of carrier conducts, the coefficient depends on how the relaxation time changes with energy, and not on its length. The second set of values has scattering in proportion to the density of states, which in doped crystals missed measurements by more, nearly always falling short, and sometimes had the wrong sign. Among undoped semimetals it had the measured sign in CoSi, NbP, NbAs, TaAs and ScAs, but on r²SCAN's bands not in Fe₂VAl.", "Doping only moves the Fermi level in the static crystal's bands, which is crude at 10²¹ per cm³. Phonon drag and polarons are left out, and whether the crystal can be so doped or so heated isn't calculated."], "caution": "Some of these results are doubtful; see the notes after them.", "values": {"net_doping_per_cm3": [1e+18, 1e+19, 1e+20, 1e+21], "seebeck_coefficient_microvolt_per_K": {"300 K": [6, 5, 5, 2], "600 K": [11, 11, 10, 4], "900 K": [15, 15, 14, 6]}, "seebeck_coefficient_with_scattering_by_density_of_states_microvolt_per_K": {"300 K": [2, 2, 1, -5], "600 K": [4, 4, 2, -11], "900 K": [5, 5, 3, -13]}, "seebeck_coefficient_by_axis_microvolt_per_K": {"best conducting": {"300 K": [7, 6, 6, 3], "600 K": [13, 13, 12, 5], "900 K": [18, 18, 17, 6]}, "second": {"300 K": [4, 4, 4, 2], "600 K": [7, 7, 7, 3], "900 K": [10, 10, 9, 4]}, "third": {"300 K": [5, 5, 5, 6], "600 K": [10, 10, 10, 11], "900 K": [17, 17, 17, 22]}}, "conductivity_over_relaxation_time_1e18_per_ohm_m_s": {"300 K": [120, 120, 120, 130], "600 K": [120, 120, 120, 130], "900 K": [120, 120, 120, 130]}, "conductivity_over_relaxation_time_by_axis_1e18_per_ohm_m_s": {"best conducting": {"300 K": [230, 230, 230, 250], "600 K": [230, 230, 230, 240], "900 K": [220, 220, 220, 240]}, "second": {"300 K": [130, 130, 130, 140], "600 K": [130, 130, 130, 140], "900 K": [130, 130, 130, 140]}, "third": {"300 K": [4.1, 4.1, 4.1, 4.5], "600 K": [4.1, 4.1, 4.2, 4.5], "900 K": [4.1, 4.2, 4.2, 4.6]}}, "undoped_seebeck_coefficient_microvolt_per_K": {"300 K": 6, "600 K": 11, "900 K": 15}, "undoped_seebeck_coefficient_with_scattering_by_density_of_states_microvolt_per_K": {"300 K": 2, "600 K": 4, "900 K": 5}, "undoped_seebeck_coefficient_by_axis_microvolt_per_K": {"best conducting": {"300 K": 7, "600 K": 13, "900 K": 18}, "second": {"300 K": 4, "600 K": 7, "900 K": 10}, "third": {"300 K": 5, "600 K": 10, "900 K": 17}}, "undoped_conductivity_over_relaxation_time_1e18_per_ohm_m_s": {"300 K": 120, "600 K": 120, "900 K": 120}, "undoped_conductivity_over_relaxation_time_by_axis_1e18_per_ohm_m_s": {"best conducting": {"300 K": 230, "600 K": 230, "900 K": 220}, "second": {"300 K": 130, "600 K": 130, "900 K": 130}, "third": {"300 K": 4.1, "600 K": 4.1, "900 K": 4.1}}, "undoped_carriers_of_each_sign_per_cm3": {"300 K": 2e+21, "600 K": 2e+21, "900 K": 2e+21}, "fermi_level_below_the_valence_band_top_eV": {"300 K": [0.66, 0.66, 0.67, 0.79], "600 K": [0.66, 0.66, 0.67, 0.78], "900 K": [0.65, 0.65, 0.67, 0.77]}, "conductivity_mass_in_electron_masses": {"300 K": [0.83, 0.84, 0.84, 0.96], "600 K": [0.85, 0.85, 0.86, 0.99], "900 K": [0.89, 0.89, 0.9, 1.0]}, "seebeck_mass_in_electron_masses": {"300 K": [0.54, 0.54, 0.53, 0.38], "600 K": [0.51, 0.51, 0.5, 0.34], "900 K": [0.46, 0.46, 0.45, 0.3]}, "highest_power_factor_over_relaxation_time_1e10_W_per_m_K2_s": {"300 K": 0.37, "600 K": 1.4, "900 K": 2.7}, "doping_at_that_power_factor_per_cm3": {"300 K": 1e+17, "600 K": 1e+17, "900 K": 1e+17}, "seebeck_coefficient_at_that_power_factor_microvolt_per_K": {"300 K": 6, "600 K": 11, "900 K": 15}, "overlap_of_these_bands_eV": 1.74}, "structure": {"cell": {"a": 19.172, "b": 3.482, "c": 7.141, "beta": 97.17}, "sites": [["Ge", "4i", 0.1053, 0, 0.3783], ["Ge", "4i", 0.3371, 0, 0.0869], ["As", "4i", 0.2378, 0, 0.3831], ["S", "4i", 0.0969, 0, 0.759], ["S", "4i", 0.4273, 0, 0.8272]], "relaxed_in": "r²SCAN+rVV10", "starting_structure": "a calculated one from the Alexandria database"}, "ground_state": {"method": "r²SCAN+rVV10", "program": "dft", "energy_above_hull_meV_per_atom": 197, "magnetic_order": "none"}, "notes_on_the_results": {"notes": ["The undoped crystal's own electrons and holes change the coefficient by 10 μV/K or more up to 10²¹ per cm³ at 300 K, up to 10²¹ at 600 K and up to 10²¹ at 900 K, and the second set's often at heavier doping and lower temperature too. Those values hang on the overlap, and on giving electrons and holes the same relaxation time. r²SCAN can close a real gap. HSE06 gives these bands no gap.", "The bands have an overlap of 1.74 eV, against an overlap of 1.71 eV without spin–orbit coupling. A narrow gap or an overlap can change much with the method, and these results with it.", "Within 0.3 eV of their top, the valence bands have maxima at a point near k = (1, 0.07, −0.5) (2 valleys). Here k is in the reciprocal axes of the conventional cell. Valleys with a barrier of under 15 meV between them count as one. Where two bands cross, the interpolation can make the crossing look like a valley.", "The sums count the calculated bands' states within 1.2 eV of the band edges, with BoltzTraP2's limit on the Fermi function's argument (fd._FD_XMAX) set to 60. For the second set, our script finds the mean squared velocity at each energy in bins of 0.005 meV, on up to eight randomly shifted k-meshes.", "BoltzTraP2 interpolated the bands from 2,251 k-points that symmetry leaves distinct, and misses further points in and around the overlap by about 1 meV. The crystal's lattice planes lie up to 9.5 Å apart, so each k-point near a band edge was put on a line of 16 across the zone, at right angles to those planes. As a check, the sums were repeated with lines of half as many, and with a Fourier series that is smoother from one line to the next, and on a coarser mesh of the interpolated bands, each time with other random shifts. That changes the given tables of Seebeck coefficients and conductivities by 1% or less, with a coefficient's size taken as at least 86 μV/K and at most 500.", "If the real crystal has a gap, even HSE06 may leave it too narrow or closed, since the structure was relaxed without one, which can move the bonds that set it.", "The undoped values hang on the overlap, and the coefficient above all on the assumption that electrons and holes have the same relaxation time.", "The values without an axis are for grains of all orientations side by side. In so low a symmetry the axes are the conductivity's principal ones, which are found anew at each doping and temperature. It can conduct under 5% as well along the third as it does at best, so the coefficient there is of little use, and a few carriers of the other sign can set it.", "The highest power factor is sought among the dopings of 10¹⁷ to 10²¹ per cm³ that give the coefficient the carriers' own sign, and leave the Fermi level within 0.5 eV of the overlap. At 300, 600 and 900 K it is still rising at one of those limits. At 300, 600 and 900 K its coefficient is under 100 μV/K in size, so the carriers' own conduction of heat would leave a poor thermoelectric.", "The remaining notes are on the crystal's structure and ground state.", "Started from a learned potential's guess instead, DFT relaxes the crystal into another form, with space group C2/m and 22.35 Å³ per atom, which is 44 meV per atom lower, and which the energy above the hull doesn't count."]}, "run_times": {"this_property": ["r²SCAN single point (10 atoms, 40 k-points): 9 s on 4 vCPUs (AMD EPYC).", "r²SCAN single point (10 atoms, 400 k-points): 9 s on 16 vCPUs (AMD EPYC).", "r²SCAN single point with band energies (10 atoms, 225 k-points, bands at 264 k-points): 16 s on 16 vCPUs (AMD EPYC).", "r²SCAN+SOC single point with band energies, 4 runs (10 atoms, 240 k-points): from 28 s (bands at 32 k-points) to 61 s (bands at 263 k-points) on 16 vCPUs (AMD EPYC), summing to 3.0 min.", "r²SCAN+SOC single point with band energies, 7 runs (10 atoms, 240 k-points): from 46 s (bands at 235 k-points) to 2.8 min (bands at 236 k-points) on 16 vCPUs (Intel Xeon), summing to 12 min.", "BoltzTraP2, band interpolation and Boltzmann transport, 2 runs (10 atoms, 9 bands, 2,251 irreducible k-points): 2.2 to 3.1 min each on 16 vCPUs.", "BoltzTraP2, band interpolation and Boltzmann transport, 2 runs (10 atoms, 9 bands): 1.9 min (2,251 irreducible k-points) and 2.0 min (1,171 irreducible k-points) on 4 vCPUs (AMD EPYC).", "BoltzTraP2, band interpolation and search for valleys (10 atoms, 9 bands, 609 irreducible k-points): 23 s on 4 vCPUs (Intel Xeon).", "Together these used 5.8 vCPU-hours."]}}